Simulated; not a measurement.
{"formula": "C6H10Cl2CuN14", "space_group": "P2_1/c", "property": "orbital make-up of the electronic states", "method": {"name": "r²SCAN+rVV10, with Löwdin's projections of the states", "program": "our DFT code", "known_error": "In our tests on 61 crystals, our DFT code and VASP agreed within 0.05 eV on a centre and 1 point on a share nine times in ten, but another choice of orbitals often changes a share by 10 to 60% of itself, and typically moves a centre by 0.1 eV, or by 0.3 for an early metal's d and 0.7 for a metal's p."}, "notes": ["Our DFT code projects the states on free atoms' orbitals, made orthogonal by Löwdin's method, and our own script averages over energy, so counts and shares are approximate.", "A shell's centre is the mean energy of the middle 80% of its filled states, over all its element's atoms, and its marks are the means around their 10% and 90% points. Its count includes its share of the bonds, so a formally empty shell has one too.", "What a shell has below the lowest energy that is counted, as in the 2s bands of N, O and F, is left out, so its count can be short.", "Energies are from the valence-band top, and states are counted down to −12 eV. A shell may have gaps between its marks, so its centre is a mean and needn't be a level. Weight in a distant band can pull a mark far out, and the centre too.", "The shares of the highest filled and the lowest empty state are means over any states that are degenerate with them. Those within 0.3 eV can differ, since a flatter band nearby can outweigh that state.", "The rest of the states lies in shells that aren't named, such as most elements' outer s, or in no orbital, as between the atoms. Most metals' empty p shells aren't projected on, so their neighbours' counts and shares take in part of that weight.", "The remaining notes are on the crystal's structure and ground state.", "Without a U, the gap in r²SCAN+rVV10 of a compound with moments on an open d shell can be several times too narrow.", "r²SCAN+rVV10 can choose the wrong magnetic order, or give one to a crystal that really has none."], "caution": "The crystal's structure or ground state is in some doubt; see the notes after the results.", "structure": {"cell": {"a": 15.369, "b": 6.661, "c": 6.896, "beta": 90.61}, "sites": [["Cu", "2a", 0, 0, 0], ["C", "4e", 0.1232, 0.1565, 0.501], ["C", "4e", 0.2505, 0.5725, 0.9453], ["C", "4e", 0.3378, 0.5642, 0.0502], ["N", "4e", 0.1118, 0.1474, 0.9888], ["N", "4e", 0.1892, 0.0656, 0.9403], ["N", "4e", 0.206, 0.1195, 0.4596], ["N", "4e", 0.2463, 0.2053, 0.9217], ["N", "4e", 0.3748, 0.7319, 0.5328], ["N", "4e", 0.4449, 0.7038, 0.6131], ["N", "4e", 0.4904, 0.1574, 0.8196], ["H", "4e", 0.076, 0.0439, 0.5393], ["H", "4e", 0.2076, 0.6851, 1.0075], ["H", "4e", 0.2587, 0.607, 0.7918], ["H", "4e", 0.33, 0.5242, 0.2026], ["H", "4e", 0.3808, 0.0459, 0.4828], ["Cl", "4e", 0.0585, 0.7185, 0.7244]], "relaxed_in": "r²SCAN+rVV10", "starting_structure": "a measured one from the Crystallography Open Database"}, "values": {"filled_shells": {"Cu 3d": {"electrons_per_atom": 9.3, "centre_eV": -2.42, "lower_mark_eV": -4.3, "upper_mark_eV": -0.8}, "C 2p": {"electrons_per_atom": 2.7, "centre_eV": -6.29, "lower_mark_eV": -9.5, "upper_mark_eV": -2.9}, "N 2p": {"electrons_per_atom": 2.9, "centre_eV": -5.3, "lower_mark_eV": -9.1, "upper_mark_eV": -1.8}, "H 1s": {"electrons_per_atom": 0.7, "centre_eV": -6.34, "lower_mark_eV": -9.7, "upper_mark_eV": -2.7}, "Cl 3p": {"electrons_per_atom": 5.6, "centre_eV": -1.95, "lower_mark_eV": -3.9, "upper_mark_eV": -0.8}}, "shares_within_0.3_eV_of_the_valence_band_top_percent": {"Cl 3p": 54, "Cu 3d": 30, "N 2p": 11, "the rest": 6}, "shares_within_0.3_eV_of_the_conduction_band_bottom_percent": {"Cu 3d": 55, "Cl 3p": 26, "N 2p": 11, "the rest": 8}, "shares_of_the_highest_filled_state_percent": {"Cl 3p": 64, "Cu 3d": 28, "N 2p": 5, "the rest": 3}, "shares_of_the_lowest_empty_state_percent": {"Cu 3d": 55, "Cl 3p": 26, "N 2p": 10, "the rest": 8}, "other_spins_edge_below_the_valence_band_top_eV": 0.33, "other_spins_edge_above_the_conduction_band_bottom_eV": 2.02, "top_and_bottom_have_opposite_spins": true}, "ground_state": {"method": "r²SCAN+rVV10", "program": "our DFT code", "energy_above_hull_meV_per_atom": 397, "magnetic_order": "ferromagnetic", "kind_of_order_is_decided_in_this_method": false}, "notes_on_the_results": {"notes": ["The remaining notes are on the crystal's structure and ground state.", "Its volume ends 6% smaller than in the measured structure from which it began. The calculation leaves out thermal and zero-point expansion.", "The magnetic order is undecided, since the lowest states are too close to rank with confidence."]}, "run_times": {"this_property": ["Our DFT code, r²SCAN+rVV10 single point with density of states (66 atoms, 48 k-points, 288-point k-mesh for the density of states, spin-polarised): 2.8 min on 16 vCPUs (AMD EPYC)."]}}